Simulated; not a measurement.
{"formula": "Y2OS2", "space_group": "P2_1/c", "property": "point defect", "of": {"defect": "interstitial H"}, "method": {"name": "DD-RSH-CAM supercell at one k-point, with the atoms held where r²SCAN left them after a search in PBEsol, and corrected for its size", "program": "VASP 6.6.1, with our DFT code for the band gap and the permittivities, and pydefect 0.10.1 for the correction", "known_error": "Hydrogen's levels were 0.13 eV from measured ones on average in eight semiconductors, though in wide gaps it came out deep where a shallow state is also seen."}, "notes": ["Charges from +1 to −1 were calculated, in a supercell of 60 atoms whose images lie 9.7 Å apart. There, at one mean-value k-point, away from Γ, VASP relaxed eleven defect structures with PBEsol, and then, with r²SCAN, the best at each charge that the defect held. A relaxation stops, often at its first step in the second functional, once it is predicted to gain under 4 meV more in the first or 8 meV in the second, and that gain is counted. One that runs out of steps may have up to 50 meV left. The size correction (after Kumagai and Oba) uses a static permittivity of 15.8 to 17.3 by axis.", "Only its likeliest places were calculated, so a lower one may have been missed. Only the nearest neighbours are listed, so longer bonds may be left out.", "In our tests on nine oxides of Zn, Cd or main-group metals, DD-RSH-CAM's gap was always wider than the measured one, by 0.7 eV on average. So this gap may be too wide, and levels may lie nearer one edge or both than is given.", "The remaining notes are on the crystal's structure and ground state.", "The gap in r²SCAN is typically 20 to 30% too narrow, by our tests."], "structure": {"cell": {"a": 8.282, "b": 6.89, "c": 6.866, "beta": 99.48}, "sites": [["Y", "4e", 0.0757, 0.1444, 0.3217], ["Y", "4e", 0.3612, 0.5541, 0.2497], ["O", "4e", 0.1166, 0.0872, 0.6494], ["S", "4e", 0.1801, 0.6335, 0.5758], ["S", "4e", 0.4241, 0.2234, 0.4694]], "relaxed_in": "r²SCAN", "starting_structure": "a measured one from the Crystallography Open Database"}, "values": {"host_band_gap_eV": 4.05, "stable_charges": [1, -1], "transition_levels": [{"charges": "+1/-1", "above_valence_band_eV": 2.3, "below_conduction_band_eV": 1.74}]}, "ground_state": {"method": "r²SCAN", "program": "our DFT code", "energy_above_hull_meV_per_atom": 11, "magnetic_order": "none"}, "notes_on_the_results": {"notes": ["VASP then ran DD-RSH-CAM on three of the defect's structures and on the perfect cell, with the atoms held. Those are the states that were stable in r²SCAN or might become so, and the hybrid hasn't tested any other charge. The valence-band top is the perfect cell's highest level, moved by r²SCAN's step from its k-point to the true top, and the gap of 4.0 eV is DD-RSH-CAM's by our DFT code. DD-RSH-CAM's share of exact exchange falls from 100% at short range to 18% at long range, which is the inverse of the crystal's electronic permittivity, and is half way between at 0.4 Å.", "As the Fermi level rises through the gap, the defect's charge goes from +1 to −1. (+1/−1) lies 2.30 eV above the valence-band top and 1.74 eV below the conduction-band bottom. It takes more than one electron at once (negative U), and there the charge 0 lies 0.86 eV higher.", "Counting from the valence-band top, the study from r²SCAN's energies, in HSE06's gap of 3.6 eV, has (+1/−1) at 1.97 eV. That puts (+1/−1) 1.61 eV below HSE06's conduction-band bottom.", "At a charge of +1, it has 1 S at 1.37 Å. At a charge of −1, it has 3 Y at 2.15 to 2.42 Å, 1 S at 2.57 Å and 1 O at 2.62 Å."]}, "run_times": {"this_property": ["Our DFT code, r²SCAN DFPT permittivity and Born charges with their ground state (20 atoms, 24 k-points, further k-points of its own for the field's response): 24 s on 16 vCPUs (AMD EPYC).", "Our DFT code, RPA@r²SCAN dielectric matrix at one q-point with its ground state (20 atoms, 2 k-points, 1,612 empty bands, 150 eV screening cutoff): 54 s on 16 vCPUs (AMD EPYC).", "Our DFT code, DD-RSH-CAM single point (20 atoms, 24 k-points): 2.0 min on 16 vCPUs (AMD EPYC).", "Our DFT code, DD-RSH-CAM's screened stand-in single point with band energies (20 atoms, 24 k-points, bands at 1 k-point): 2.9 min on 16 vCPUs (AMD EPYC).", "Our DFT code, r²SCAN single point (20 atoms, 24 k-points): 11 s on 4 vCPUs (AMD EPYC).", "Our DFT code, HSE06 single point with band energies (20 atoms, 24 k-points, bands at 1 k-point): 1.8 min on 16 vCPUs (AMD EPYC).", "Our DFT code, r²SCAN single point with band energies (20 atoms, 54 k-points, bands at 4 k-points): 18 s on 4 vCPUs (AMD EPYC).", "Our DFT code, r²SCAN DFPT Γ-point phonons, permittivity and Born charges with their ground state (20 atoms, 24 k-points, further k-points of its own for the field's response): 55 s on 16 vCPUs (AMD EPYC).", "pydefect, finite-size charge corrections, 13 runs: 2 to 3 s each on 4 vCPUs (AMD EPYC), summing to 36 s.", "Its runs, timed or not, include those on the perfect crystal, and the semilocal search for the defect's structures."]}}